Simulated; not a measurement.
{"formula": "AgHg2InTe4", "space_group": "I-42m", "property": "Raman spectrum", "method": {"name": "harmonic modes at Γ, from force constants by displacements in r²SCAN+rVV10, and Born charges and Raman tensors by perturbation theory in r²SCAN, with Placzek's formula for a powder's areas at 532 nm and 300 K, off resonance", "program": "The DFT code, with our own scripts for the modes, their symmetries and their areas", "known_error": "In our tests on 40 insulators, half of 110 measured Raman lines were met within 1.4%, and nine in ten within 7%."}, "notes": ["Those differ slightly, which adds to the error of any difference between the runs, and can by itself fail a check.", "Strongest means of largest area. Widths aren't calculated, and a narrow line may stand taller.", "Only a few kinds of bond are examined in naming a mode's motion, so it may also stretch others.", "The k-points can move a metal's low modes far: in our tests a denser mesh raised one by half in one metal, and made a large imaginary one real in another.", "The values leave out spin–orbit coupling.", "The remaining notes are on the crystal's structure and ground state.", "r²SCAN+rVV10 puts Cu's and Ag's filled d levels too high, so such a compound's gap is typically 0.6 to 1.1 eV too narrow, and can close."], "caution": "Some of these results are doubtful; see the notes after them.", "values": {"lines_allowed_by_symmetry": 14, "strongest_line_cm-1": null, "strongest_line_percent_of_area": null, "strongest_line_efficiency_1e-9_per_cm_per_sr": null, "total_efficiency_1e-9_per_cm_per_sr": null, "lines": [{"frequency_cm-1": 19, "symmetry": "E", "area_percent_of_strongest": null, "kinetic_energy_and_motion": "Hg 38%, Te 31%, Ag 24%"}, {"frequency_cm-1": 22, "symmetry": "B1", "area_percent_of_strongest": null, "kinetic_energy_and_motion": "Hg 82%, Te 18%"}, {"frequency_cm-1": 36, "symmetry": "E", "area_percent_of_strongest": null, "kinetic_energy_and_motion": "Hg 55%, Te 26%, In 16%"}, {"frequency_cm-1": 46, "symmetry": "B2", "area_percent_of_strongest": null, "kinetic_energy_and_motion": "Ag 43%, Te 33%, In 24%"}, {"frequency_cm-1": 95, "symmetry": "E", "area_percent_of_strongest": null, "kinetic_energy_and_motion": "Ag 40%, Hg 37%"}, {"frequency_cm-1": 98, "symmetry": "B2", "area_percent_of_strongest": null, "kinetic_energy_and_motion": "Hg 62%, Te 20%"}, {"frequency_cm-1": 120, "symmetry": "E", "area_percent_of_strongest": null, "kinetic_energy_and_motion": "Te 68%, Hg 26%"}, {"frequency_cm-1": 123, "symmetry": "A1", "area_percent_of_strongest": null, "kinetic_energy_and_motion": "Te 100%"}, {"frequency_cm-1": 127, "symmetry": "B2", "area_percent_of_strongest": null, "kinetic_energy_and_motion": "Te 49%, Ag 38%; stretches Ag–Te"}, {"frequency_cm-1": 133, "symmetry": "A1", "area_percent_of_strongest": null, "kinetic_energy_and_motion": "Te 100%"}, {"frequency_cm-1": 138, "symmetry": "E", "area_percent_of_strongest": null, "kinetic_energy_and_motion": "Te 68%, Ag 23%; stretches Ag–Te"}, {"frequency_cm-1": 144, "symmetry": "B1", "area_percent_of_strongest": null, "kinetic_energy_and_motion": "Te 82%, Hg 18%"}, {"frequency_cm-1": 165, "symmetry": "B2", "area_percent_of_strongest": null, "kinetic_energy_and_motion": "Te 53%, In 45%; stretches In–Te"}, {"frequency_cm-1": 166, "symmetry": "E", "area_percent_of_strongest": null, "kinetic_energy_and_motion": "In 51%, Te 48%; stretches In–Te"}], "optical_modes_by_where_symmetry_allows_them": {"Raman": "2A1 + 2B1", "Raman and infrared": "4B2 + 6E", "neither Raman nor infrared": "A2"}, "mean_electronic_permittivity": null}, "structure": {"cell": {"a": 6.5, "c": 12.903}, "sites": [["Ag", "2a", 0, 0, 0], ["Hg", "4d", 0, 0.5, 0.25], ["In", "2b", 0, 0, 0.5], ["Te", "8i", 0.2475, 0.2475, 0.1223]], "relaxed_in": "r²SCAN+rVV10", "starting_structure": "a calculated one, made by putting other elements into a structure from the Materials Project or the Crystallography Open Database and relaxing it with the learned potential PET-OMat"}, "ground_state": {"method": "r²SCAN+rVV10", "program": "dft", "energy_above_hull_meV_per_atom": 1, "magnetic_order": "none"}, "notes_on_the_results": {"notes": ["In r²SCAN+rVV10 the crystal has almost no gap, so any laser would be in resonance.", "In r²SCAN+rVV10 the gap is only 0.05 eV, under our limit of 0.1 eV, below which the response to a field may not be converged.", "In r²SCAN+rVV10 the least direct gap is only 0.05 eV, under our limit of 0.7 eV, below which a response of third order depends strongly on the gap, and may not be converged. So the lines' areas, the permittivity and any longitudinal frequency are unsettled, and nothing that rests on them counts as a value.", "Its lines under 50 cm⁻¹ aren't counted among the strongest, in the shares or in the efficiencies. They lie close to the laser's own line, and their areas go nearly as the inverse square of an unsure frequency. As calculated, and in percent of the strongest line above 50 cm⁻¹, those areas are 8 at 19, under 1 at 22, 6 at 36 and 28 at 46 cm⁻¹.", "By the unsettled areas, the line of largest area above 50 cm⁻¹, at 123 cm⁻¹ and of symmetry A1, has an efficiency of 110973 × 10⁻⁹ per cm and steradian, and 50% of the area of all the transverse lines above 50 cm⁻¹. Together, they have 222800 × 10⁻⁹ per cm and steradian.", "In the vibration at 123 cm⁻¹, with the largest move of an atom taken as 0.1 Å, the first-order changes of length include +0.10 Å for Ag–Te (2.77 Å long), −0.04 Å for In–Te (2.81 Å long) and −0.03 Å for Hg–Te (2.83 Å long).", "With a least direct gap of only 0.05 eV in r²SCAN+rVV10, the Raman strengths are rough, and in our test a gap of 1.2 eV gave ZnO the wrong strongest line. They grow fast as a gap narrows, so any error in the gap shows in them, and a laser of 2.33 eV that is near the real gap, or above it, gives other strengths, by resonance.", "The lowest frequency is too near zero to tell whether the crystal would distort, since for such a vibration a real one under 20 cm⁻¹ can't be told from an imaginary one.", "Polar modes are given at their transverse frequencies, with only the Raman area that is scattered within about 15 cm⁻¹ of those. Their longitudinal and oblique waves scatter at other frequencies, up to 171 cm⁻¹, and are left out of the lines, the total and the shares.", "A separate calculation of its harmonic spectrum, by frozen waves, found no imaginary mode at its own wavevectors."]}, "run_times": {"this_property": ["r²SCAN+rVV10 finite-difference Γ-point phonons with their ground state (8 atoms, 392 k-points): 6.0 min on 16 vCPUs (AMD EPYC).", "r²SCAN+rVV10 finite-difference Γ-point phonons with their ground state (8 atoms, 147 k-points): 93 s on 16 vCPUs (AMD EPYC).", "r²SCAN DFPT permittivity and Born charges with their ground state (8 atoms, 147 k-points, 245-point k-mesh for the density and further k-points of its own for the field's response): 81 s on 16 vCPUs (AMD EPYC).", "r²SCAN DFPT Raman tensors and χ⁽²⁾ with their ground state (8 atoms, 4×4×4 k-mesh, 8×8×8 k-mesh for the density and further k-points of its own for the field's response): 24 min on 16 vCPUs (AMD EPYC).", "Together these used 8.7 vCPU-hours."]}}